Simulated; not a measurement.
{"formula": "ScRh2Ga", "space_group": "Fm-3m", "property": "relaxed structure and formation energy", "method": {"name": "r²SCAN", "program": "dft", "known_error": "On alloys and other crystals with few anions or none in our tests, it missed measured formation enthalpies by 0.05 eV per atom and volumes by 1.5% on average. Its competing phases and elements may have used one too. Put on one zero, their energies agreed within 0.13 meV per atom in nine of ten, but about one magnetic run in fifty ended in another state."}, "notes": ["A learned potential took the relaxation's first steps, and DFT finished it. No distortion of lower symmetry was looked for, except any that an order of spins or orbitals brings, so the crystal may be unstable against one.", "The hull is built from a list of measured and predicted phases of these elements, in the same method. Most of those were relaxed by a learned potential and then loosely by DFT, which in a few left the potential's cell as it was.", "In our tests the cohesive energies of 22 transition metals missed by 0.4 eV per atom on average, and a compound carries its elements' errors in proportion.", "The states at the Fermi level are averaged over about 0.1 eV.", "The formation energy is relative to hcp Sc (ferromagnetic in r²SCAN, unlike the real metal; the moments lower it by about 40 meV per atom), fcc Rh and α-Ga.", "Our list of phases has no other structure of this formula, so none was compared.", "The relaxed crystal is itself among the listed phases, one from the Materials Project."], "structure": {"cell": {"a": 6.184}, "sites": [["Sc", "4a", 0, 0, 0], ["Rh", "8c", 0.25, 0.25, 0.25], ["Ga", "4b", 0.5, 0.5, 0.5]], "relaxed_in": "r²SCAN", "before_relaxation": {"source": "a calculated one from the Open Quantum Materials Database", "space_group": "Fm-3m", "cell": {"a": 6.237}, "sites": [["Sc", "4a", 0, 0, 0], ["Rh", "8c", 0.25, 0.25, 0.25], ["Ga", "4b", 0.5, 0.5, 0.5]]}}, "values": {"formation_energy_eV_per_atom": -1.038, "energy_above_hull_meV_per_atom": 0, "cohesive_energy_eV_per_atom": 5.47, "band_gap_eV": 0.0, "states_at_fermi_level_per_eV_per_atom": 0.13, "unenhanced_sommerfeld_coefficient_mJ_per_K2_per_mol_of_atoms": 0.3, "density_g_per_cm3": 9.0, "volume_Å3_per_atom": 14.78, "magnetic_order": "none", "dimensions_of_bonding": 3, "is_polar": false, "nearest_neighbours_Å": {"Rh–Ga": 2.68, "Sc–Rh": 2.68}, "neighbours": {"Sc": "8 Rh at 2.68 Å and 6 Ga at 3.09 Å", "Rh": "4 Sc at 2.68 Å, 4 Ga at 2.68 Å and 6 Rh at 3.09 Å", "Ga": "8 Rh at 2.68 Å and 6 Sc at 3.09 Å"}, "lowest_mixture_of_other_formulas": [{"formula": "Sc2Rh3Ga", "space_group": "P-3m1", "share_of_atoms": 0.5, "formation_energy_eV_per_atom": -1.035, "structure_is_from": "Alexandria"}, {"formula": "ScRh3Ga2", "space_group": "P-3m1", "share_of_atoms": 0.5, "formation_energy_eV_per_atom": -0.941, "structure_is_by_analogy": true}], "energy_above_that_mixture_meV_per_atom": -50}, "notes_on_the_results": {"notes": ["No lower state came from starting with parallel spins.", "Its electrons could fill whole bands, but these overlap the next by at least 1.35 eV."]}, "run_times": {"relaxation_and_ground_state": ["The learned potential PET-MAD, first guess at the structure, which DFT may not use (4 atoms): 16 s on 4 vCPUs (AMD EPYC).", "r²SCAN single point, 4 runs (4 atoms): from 4 s (8×8×8 k-mesh, light settings) to 9 s (6×6×6 k-mesh, spin-polarised) on 4 vCPUs (AMD EPYC), summing to 27 s.", "r²SCAN relaxation, 2 runs (4 atoms, 4 steps): 8 s (9×9×9 k-mesh) and 11 s (15×15×15 k-mesh) on 4 vCPUs (AMD EPYC).", "r²SCAN single point with band energies (4 atoms, 9×9×9 k-mesh, bands at 132 k-points): 7 s on 4 vCPUs (AMD EPYC).", "Together these used 4.6 vCPU-minutes."]}}